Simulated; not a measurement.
{"formula": "NiCo3O8", "space_group": "C2/m", "property": "altermagnetism and spin splitting", "method": {"name": "r²SCAN+U (U = 2.4 eV on Ni and 2.3 eV on Co)", "program": "dft", "known_error": "Its classing of a given order agreed with a second analysis for all 137 antiferromagnets in our tests, so it is as sure as the calculated order and structure."}, "notes": ["The remaining notes are on the crystal's structure and ground state.", "In our tests on oxides, the gap in r²SCAN with a U missed measured ones by 0.5 eV on average, and was about as often too wide as too narrow.", "r²SCAN+U can choose the wrong magnetic order, or give one to a crystal that really has none.", "With a U, an order of the d orbitals can distort a crystal far more than it really does."], "caution": "The crystal's structure or ground state is in some doubt; see the notes after the results.", "structure": {"cell": {"a": 9.715, "b": 5.495, "c": 5.506, "beta": 123.87}, "sites": [["Ni", "2a", 0, 0, 0], ["Co", "2c", 0, 0, 0.5], ["Co", "4e", 0.25, 0.25, 0], ["O", "4i", 0.2307, 0, 0.2088], ["O", "4i", 0.2339, 0, 0.7593], ["O", "8j", 0.0155, 0.2269, 0.7641]], "relaxed_in": "r²SCAN+U (U = 2.4 eV on Ni and 2.3 eV on Co)", "starting_structure": "a calculated one from the Materials Project"}, "values": {"is_altermagnet": false, "largest_spin_moment_within_a_sphere_μB": 1.03}, "ground_state": {"method": "r²SCAN+U", "program": "dft", "energy_above_hull_meV_per_atom": 213, "magnetic_order": "antiferromagnetic"}, "notes_on_the_results": {"notes": ["In the calculated order, spins are parallel out to 2.75 Å, and opposed in all of the Co1–Co2 pairs at 2.81 Å. An element's sites are numbered as they come in the structure. The real crystal's pattern can be another.", "It isn't an altermagnet, since a translation takes one spin's atoms to the other's, which makes the two spins' bands the same at every k-point. None of the orders that were searched is one.", "The remaining notes are on the crystal's structure and ground state.", "The crystal's relaxation began in space group R-3m with 12 atoms in the primitive cell, and didn't keep that symmetry.", "Another structure of this formula, one from the Materials Project in space group R-3m, lies 37 meV per atom below the crystal."]}}